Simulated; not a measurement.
{"formula": "KFeMo2O8", "space_group": "C2/c", "property": "relaxed structure and formation energy", "method": {"name": "r²SCAN+U (U = 2.5 eV on Fe and 2.7 eV on Mo)", "program": "dft", "known_error": "On oxides and halides with a U in our tests, it missed measured formation enthalpies by 0.03 eV per atom and volumes by 1% on average. Its competing phases and elements may have used any of our builds. Put on one zero, their energies agreed within 0.13 meV per atom in nine of ten, but about one magnetic run in fifty ended in another state."}, "notes": ["The hull is built from a list of measured and predicted phases of these elements, in the same method. Most of those were relaxed by a learned potential and then loosely by DFT, which in a few left the potential's cell as it was.", "The energies of the metals with a U, and of O₂, F₂ and Cl₂, each have a shift that is fitted to measured formation enthalpies.", "A label such as O1 counts that element's sites, in the structure's order.", "The formation energy is relative to bcc K, Fe's fitted energy, Mo's fitted energy and O₂'s fitted energy.", "Its gap is called direct or indirect in the zone of the magnetic cell, which is twice as large as the crystal's primitive cell and folds its bands.", "In our tests on oxides, the gap in r²SCAN with a U missed measured ones by 0.5 eV on average, and was about as often too wide as too narrow.", "r²SCAN+U can choose the wrong magnetic order, or give one to a crystal that really has none."], "caution": "Some of these results are doubtful; see the notes after them.", "structure": {"cell": {"a": 9.866, "b": 5.606, "c": 14.361, "beta": 90.8}, "sites": [["K", "4e", 0, 0.0542, 0.25], ["Fe", "4a", 0, 0, 0], ["Mo", "8f", 0.1711, 0.4779, 0.6186], ["O", "8f", 0.0766, 0.2097, 0.5998], ["O", "8f", 0.0924, 0.2795, 0.0601], ["O", "8f", 0.1584, 0.0596, 0.4185], ["O", "8f", 0.1729, 0.4592, 0.2359]], "relaxed_in": "r²SCAN+U (U = 2.5 eV on Fe and 2.7 eV on Mo)", "before_relaxation": {"source": "a calculated one from the Materials Project", "space_group": "P-3c1", "cell": {"a": 5.758, "c": 14.816}, "sites": [["K", "2a", 0, 0, 0.25], ["Fe", "2b", 0, 0, 0], ["Mo", "4d", "1/3", "2/3", 0.1183], ["O", "4d", "1/3", "2/3", 0.2364], ["O", "12g", 0.134, 0.3221, 0.0812]]}}, "values": {"formation_energy_eV_per_atom": -1.981, "energy_above_hull_meV_per_atom": 0, "band_gap_eV": 2.92, "gap_is_direct": false, "least_direct_gap_eV": 2.94, "density_g_per_cm3": 3.47, "volume_Å3_per_atom": 16.55, "magnetic_order": "antiferromagnetic", "kind_of_order_is_decided_in_this_method": true, "net_moment_μB_per_formula_unit": 0.0, "dimensions_of_bonding": 3, "is_polar": false, "nearest_neighbours_Å": {"Mo–O": 1.72, "Fe–O": 1.99, "K–O": 2.73}, "neighbours": {"K": "10 O at 2.73 to 3.27 Å [2 more O at 3.75 Å]", "Fe": "6 O (4 at 1.99 and 2 at 2.00 Å) [FeO₆ octahedron]", "Mo": "4 O at 1.72 to 1.79 Å [MoO₄ tetrahedron]", "O1 and O3": "1 Mo at 1.78 to 1.79 Å, 1 Fe at 1.99 Å (Mo–O–Fe 143 to 155°) and 1 K at 2.73 to 2.86 Å", "O2": "1 Mo at 1.77 Å, 1 Fe at 2.00 Å (Mo–O–Fe 177°) and 1 K at 3.15 Å", "O4": "1 Mo at 1.72 Å and 2 K at 2.85 and 3.27 Å"}, "shortest_distances_of_other_pairs_Å": {"Fe–Mo": 3.58, "K–Fe": 3.6, "K–Mo": 3.66}, "lowest_mixture_of_other_formulas": [{"formula": "Fe2Mo3O12", "space_group": "Pbcn", "share_of_atoms": 0.472, "formation_energy_eV_per_atom": -1.854, "structure_is_from": "the Materials Project"}, {"formula": "K2Mo2O7", "space_group": "P-1", "share_of_atoms": 0.458, "formation_energy_eV_per_atom": -2.135, "structure_is_from": "the Materials Project"}, {"formula": "Fe2O3", "space_group": "R-3c", "share_of_atoms": 0.069, "formation_energy_eV_per_atom": -1.703, "structure_is_from": "the Materials Project"}], "energy_above_that_mixture_meV_per_atom": -9}, "measured": ["Measured on KFe(MoO4)2 (P-3c1): density 3.48 g/cm³ (X-ray density).", "Measured on KFe(MoO4)2 (P-3c1): density 3.36 g/cm³ (directly measured density)."], "notes_on_the_results": {"notes": ["DFT reaches this structure both by itself and after a learned potential has taken the relaxation's first steps. No distortion of lower symmetry was looked for, except any that an order of spins or orbitals brings, so the crystal may be unstable against one.", "The crystal's relaxation began in space group P-3c1 with 24 atoms in the primitive cell, and didn't keep that symmetry.", "Through its 6 O, Fe shares corners with 6 Mo. Through its 4 O, Mo shares corners with 3 Fe. That count leaves out K.", "Another structure of this formula, one from the Materials Project in space group P-3m1, lies 2 meV per atom above the crystal, which counts as a tie, and has nearly the same volume.", "Occupations of the d shells' natural orbitals, out of 1 for each spin, with U = 2.5 eV on Fe and 2.7 eV on Mo: Fe, majority 0.99 × 3, 0.98 × 2 and minority 0.23, 0.22, 0.09 × 2, 0.08; Mo, 0.41, 0.40 × 2, 0.39, 0.38 in both spins."]}, "run_times": {"relaxation_and_ground_state": ["r²SCAN+U single point, 3 runs (spin-polarised): from 3 s (24 atoms, 36 k-points) to 5 s (48 atoms, 96 k-points) on one H100 GPU, summing to 11 s.", "r²SCAN+U single point, 9 runs (spin-polarised, light settings): from 12 s (24 atoms, 32 k-points) to 55 s (48 atoms, 16 k-points) on 4 vCPUs, summing to 4.8 min.", "r²SCAN+U single point, 3 runs (48 atoms, spin-polarised): from 21 s (18 k-points, light settings) to 96 s (96 k-points) on 16 vCPUs (AMD EPYC), summing to 2.8 min.", "r²SCAN+U relaxation, 4 runs (spin-polarised): from 11 s (24 atoms, 36 k-points, 7 steps) to 30 s (24 atoms, 192 k-points, 2 steps) on 16 vCPUs (AMD EPYC), summing to 77 s.", "r²SCAN+U relaxation, 3 runs (spin-polarised): from 33 s (24 atoms, 144 k-points, 2 steps) to 7.4 min (48 atoms, 12 k-points, 14 steps) on 4 vCPUs, summing to 14 min.", "r²SCAN+U single point, 2 runs (24 atoms, 36 k-points): 11 s (light settings) and 52 s (spin-polarised) on 4 vCPUs (Intel Xeon 6975P-C).", "r²SCAN+U single point with band energies, 2 runs (48 atoms, 96 k-points, spin-polarised): 88 s (bands at 45 k-points) and 1.7 min (bands at 42 k-points) on 16 vCPUs (AMD EPYC).", "Together these used 3.2 vCPU-hours and 11 s of an H100."]}}